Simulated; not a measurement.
{"formula": "TaIr2Cu", "space_group": "I4/mmm", "property": "plasma frequency and Fermi velocity", "method": {"name": "r²SCAN", "program": "The DFT code and BoltzTraP2 26.3.1", "known_error": "In our tests on 28 metals, its plasma frequencies missed the measured ones by 13% in the median and were mostly too high, most of all in the magnets Fe and FeSn, at 1.7 and 2.6 times the measured."}, "notes": ["BoltzTraP2 interpolated the bands from 301 irreducible k-points. The sums over the Fermi surface are at 300 K, without spin–orbit coupling. The plasma frequency is Drude's, unscreened. All electrons are taken to have one mean free path λ, which isn't calculated. Correlations that make electrons heavier are left out."], "structure": {"cell": {"a": 4.009, "c": 7.19}, "sites": [["Ta", "2a", 0, 0, 0], ["Ir", "4d", 0, 0.5, 0.25], ["Cu", "2b", 0, 0, 0.5]], "relaxed_in": "r²SCAN", "starting_structure": "a calculated one from the Alexandria database"}, "values": {"plasma_frequency_eV": 5.73, "rms_fermi_velocity_1e5_m_per_s": 6.17, "resistivity_times_mean_free_path_1e-16_ohm_m2": 9.88, "lowest_plasma_frequency_eV": 4.75, "highest_plasma_frequency_eV": 7.32, "resistivity_times_mean_free_path_along_best_axis_1e-16_ohm_m2": 6.38, "resistivity_times_mean_free_path_along_worst_axis_1e-16_ohm_m2": 13.6}, "ground_state": {"method": "r²SCAN", "program": "dft", "energy_above_hull_meV_per_atom": 44, "magnetic_order": "none"}, "notes_on_the_results": {"notes": ["The plasma frequency is 4.75 eV in the ab plane and 7.32 along c, with a root mean square of 5.73. On their own k-mesh, these sums have 0.48 states per eV and atom at the Fermi level.", "The resistivity times λ is 13.6 × 10⁻¹⁶ Ω m² in the ab plane and 6.38 along c, with a harmonic mean of 9.88."]}, "run_times": {"this_property": ["r²SCAN single point with band energies, 3 runs (4 atoms, 800 k-points): from 10 s (bands at 301 k-points) to 14 s (bands at 320 k-points) on 4 vCPUs (AMD EPYC), summing to 35 s.", "BoltzTraP2, band interpolation and Boltzmann transport, 2 runs (4 atoms, 4 bands): 10 s (301 irreducible k-points) and 11 s (163 irreducible k-points) on 4 vCPUs (Intel Xeon).", "Together these used 3.7 vCPU-minutes."]}}